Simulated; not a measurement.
{"formula": "CaSiF6", "space_group": "Fm-3m", "property": "dielectric response", "method": {"name": "r²SCAN perturbation theory, at 0 K", "program": "dft", "known_error": "In our tests against measurements, in r²SCAN, electronic permittivities of main-group and closed-shell compounds were typically 4% too high (65 crystals)."}, "notes": ["The indices and the reflectance, at normal incidence, hold well below the gap and above the vibrations, and the polarisability is by Clausius and Mossotti's relation.", "Tensors have x along a and y in the plane of a and b, and a Born tensor is that of the atom at its site's listed position, with a row for each direction of the field.", "The listed frequencies are harmonic, at Γ and transverse, with each degenerate set given once, and a negative one is imaginary. Stability away from Γ wasn't calculated.", "The remaining notes are on the crystal's structure and ground state.", "The gap of a halide in r²SCAN is typically 25 to 35% too narrow, by our tests."], "caution": "Some of these results are doubtful; see the notes after them.", "values": {"static_permittivity": null, "electronic_permittivity": 1.78, "ionic_permittivity": null, "refractive_index": 1.34, "principal_refractive_indices": [1.336, 1.336, 1.336], "birefringence": 0.0, "reflectance_below_the_gap": 0.021, "electronic_polarisability_Å3_per_formula_unit": 6.02, "static_permittivity_tensor": null, "electronic_permittivity_tensor": [[1.78, 0, 0], [0, 1.78, 0], [0, 0, 1.78]], "born_charges_e": [{"site": "Ca", "mean": 2.39}, {"site": "Si", "mean": 3.65}, {"site": "F", "mean": -1.01, "tensor": [[-1.69, 0, 0], [0, -0.67, 0], [0, 0, -0.67]]}], "infrared_active_frequencies_cm-1": [239, 497, 717], "permittivity_that_each_adds": null, "other_optical_frequencies_cm-1": [-34, 244, 381, 505, 711], "highest_polar_longitudinal_frequency_cm-1": 836}, "structure": {"cell": {"a": 7.866}, "sites": [["Ca", "4a", 0, 0, 0], ["Si", "4b", 0.5, 0.5, 0.5], ["F", "24e", 0.2851, 0, 0]], "relaxed_in": "r²SCAN", "starting_structure": "a calculated one, made by putting other elements into a structure from the Materials Project or the Crystallography Open Database and relaxing it with the learned potential PET-OMat"}, "ground_state": {"method": "r²SCAN", "program": "dft", "energy_above_hull_meV_per_atom": 0, "magnetic_order": "none"}, "notes_on_the_results": {"notes": ["The static permittivity is too unsure to count as a result. A vibration at Γ is imaginary, at 34i cm⁻¹, so in r²SCAN the crystal would distort, unless zero-point motion or heat holds it. The ions' response holds only at a minimum. Moving the atoms along the vibration at 34i cm⁻¹ would lower the space group to I4/m, R-3 or C2/m, or further, depending on how its components are combined. As calculated, the static permittivity would be 4.18.", "The lowest optical vibration's kinetic energy is 100% F, and the highest one's 56% Si and 44% F.", "The structure's symmetry forbids piezoelectricity."]}, "run_times": {"this_property": ["r²SCAN DFPT Γ-point phonons, permittivity and Born charges with their ground state (8 atoms, 4×4×4 k-mesh, further k-points of its own for the field's response): 21 s on 4 vCPUs (AMD EPYC)."]}}